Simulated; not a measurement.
{"formula": "Ca3SbP", "space_group": "R3c", "property": "Mössbauer parameters", "of": {"nucleus": "121Sb"}, "method": {"name": "r²SCAN+rVV10", "program": "dft", "known_error": "In our tests its isomer shifts missed 16 measured ones by 0.5 mm/s on average, and its quadrupole couplings missed 83 measured ones of various elements, three of them Sb's, by 10% in the median."}, "notes": ["The parameters are for atoms at rest. Velocities are for the γ ray of 37.13 keV. The coupling is eQVzz, for the ground level's tabulated quadrupole moment Q of −543 mb (Stone, IAEA, INDC(NDS)-0833, 2021).", "The isomer shift is against InSb, from the density at the nucleus by a straight line that is fitted to the measured shifts of 16 sites. In our tests that line put InSb itself at +0.47 mm/s, and not at zero. How well it ranks similar crystals hasn't been tested.", "Spin–orbit coupling is left out, which can move the gradients at and beside Sb. In our tests it moved some heavy elements' by next to nothing, and Bi's in Bi₂Se₃ by over half.", "The remaining notes are on the crystal's structure and ground state.", "The gap in r²SCAN+rVV10 is typically 20 to 30% too narrow, by our tests."], "caution": "The crystal's structure or ground state is in some doubt; see the notes after the results.", "structure": {"cell": {"a": 7.636, "c": 18.436}, "sites": [["Ca", "18b", 0.0178, 0.415, 0], ["Sb", "6a", 0, 0, 0.4725], ["P", "6a", 0, 0, 0.2391]], "relaxed_in": "r²SCAN+rVV10", "starting_structure": "a calculated one from the Alexandria database"}, "values": {"sites": {"Sb": {"isomer_shift_mm_per_s": 1.25, "quadrupole_coupling_mm_per_s": -2.13, "Vzz_1e21_V_per_m2": 4.85, "asymmetry": 0, "Vzz_axis": "along c"}}}, "ground_state": {"method": "r²SCAN+rVV10", "program": "dft", "energy_above_hull_meV_per_atom": 39, "magnetic_order": "none"}, "notes_on_the_results": {"notes": ["By Löwdin's projections, Sb's valence shell holds 1.62 s and 4.32 p electrons, of which the p orbital along the axis of Vzz holds 1.43 electrons, and the two across it 1.45 each on average. These counts move charge from anions to cations, so they compare only between sites with like neighbours, and to about 0.03 electron. In our tests an imbalance of under 0.2 electron followed the gradient poorly. In a few test crystals an s electron was worth about −19 mm/s of shift, and a p electron +1.", "The remaining notes are on the crystal's structure and ground state.", "The crystal lies 39 meV per atom above another structure of this formula, one from Alexandria in space group Pnma."]}, "run_times": {"this_property": ["r²SCAN+rVV10 single point with electric field gradients (10 atoms, 5×5×5 k-mesh): 20 s on 4 vCPUs (Intel Xeon).", "r²SCAN+rVV10 single point (10 atoms, 5×5×5 k-mesh): 32 s on 4 vCPUs (Intel Xeon).", "Together these used 3.5 vCPU-minutes."]}}